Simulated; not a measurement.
{"formula": "Ag2TcBr4F2", "space_group": "P-1", "property": "relaxed structure and formation energy", "method": {"name": "r²SCAN+rVV10", "program": "dft"}, "notes": ["The hull is built from a list of measured and predicted phases of these elements, in the same method. Most of those were relaxed by a learned potential and then loosely by DFT, which in a few left the potential's cell as it was.", "In our tests the cohesive energies of 22 transition metals missed by 0.4 eV per atom on average, and a compound carries its elements' errors in proportion.", "The density takes Tc's mass number as 98.", "A label such as Br1 counts that element's sites, in the structure's order.", "The formation energy is relative to fcc Ag, hcp Tc, solid Br₂ and F₂ molecules.", "Our list of phases has no other structure of this formula, so none was compared.", "Technetium has no stable isotope, so this crystal is radioactive.", "Its gap is called direct or indirect in the zone of the magnetic cell, which is twice as large as the crystal's primitive cell and folds its bands.", "Without a U, the gap in r²SCAN+rVV10 of a compound with moments on an open d shell can be several times too narrow.", "r²SCAN+rVV10 can choose the wrong magnetic order, or give one to a crystal that really has none."], "values": {"formation_energy_eV_per_atom": -1.0, "energy_above_hull_meV_per_atom": 21, "cohesive_energy_eV_per_atom": 3.3, "band_gap_eV": 1.29, "gap_is_direct": false, "least_direct_gap_eV": 1.3, "density_g_per_cm3": 5.7, "volume_Å3_per_atom": 21.71, "magnetic_order": "antiferromagnetic", "kind_of_order_is_decided_in_this_method": true, "net_moment_μB_per_formula_unit": 0.0, "dimensions_of_bonding": 3, "is_polar": false, "nearest_neighbours_Å": {"Tc–F": 1.91, "Tc–Br": 2.53, "Ag–Br": 2.7}, "neighbours": {"Ag": "6 Br (4 at 2.70 to 2.79 and 2 at 3.49 to 3.56 Å) [2 more Br at 3.78 to 3.83 Å]", "Tc": "2 F at 1.91 Å (180° apart) and 4 Br (2 at 2.53 and 2 at 2.54 Å) [TcF₂Br₄ octahedron]", "Br1": "1 Tc at 2.54 Å and 3 Ag (1 at 2.70, 1 at 2.79 and 1 at 3.49 Å)", "Br2": "1 Tc at 2.53 Å and 2 Ag at 2.70 and 2.78 Å", "F": "1 Tc at 1.91 Å"}, "shortest_distances_of_other_pairs_Å": {"Ag–F": 3.13, "Ag–Tc": 3.82, "Ag–Ag": 3.86}, "lowest_mixture_of_other_formulas": [{"formula": "Ag2TcBr6", "space_group": "R-3", "share_of_atoms": 0.5, "formation_energy_eV_per_atom": -0.522, "structure_is_from": "our own calculations"}, {"formula": "TcF4", "space_group": "Fdd2", "share_of_atoms": 0.278, "formation_energy_eV_per_atom": -2.39, "structure_is_from": "our own calculations"}, {"formula": "AgBr", "space_group": "Fm-3m", "share_of_atoms": 0.222, "formation_energy_eV_per_atom": -0.436, "structure_is_from": "the Materials Project"}], "energy_above_that_mixture_meV_per_atom": 21}, "structure": {"cell": {"a": 6.252, "b": 6.329, "c": 6.356, "alpha": 105.75, "beta": 110.7, "gamma": 111.04}, "sites": [["Ag", "2i", 0.4566, 0.7103, 0.2501], ["Tc", "1a", 0, 0, 0], ["Br", "2i", 0.1166, 0.2881, 0.8001], ["Br", "2i", 0.4875, 0.1695, 0.2848], ["F", "2i", 0.0187, 0.2675, 0.2489]], "relaxed_in": "r²SCAN+rVV10", "before_relaxation": {"source": "a calculated one from the Alexandria database", "space_group": "C2/m", "cell": {"a": 11.894, "b": 7.604, "c": 5.902, "beta": 92.64}, "sites": [["Ag", "4i", 0.2889, 0, 0.0286], ["Tc", "2a", 0, 0, 0], ["Br", "8j", 0.1199, 0.2327, 0.2108], ["F", "4i", 0.1056, 0, 0.7569]]}}, "notes_on_the_results": {"notes": ["DFT reaches this structure both by itself and after a learned potential has taken the relaxation's first steps. No distortion of lower symmetry was looked for, except any that an order of spins or orbitals brings, so the crystal may be unstable against one.", "The crystal's relaxation began in space group C2/m with 9 atoms in the primitive cell, and didn't keep that symmetry.", "Through its 6 Br, Ag shares edges with 4 Ag and 2 Tc, and corners with 4 Ag (Ag–Br–Ag 169 to 173°) and 2 Tc. Through its 4 Br and 2 F, Tc shares edges with 4 Ag, and corners with 4 Ag."], "on_the_method": {"known_error": "On compounds with a large volume per atom in our tests, it missed measured formation enthalpies by 0.06 eV per atom and volumes by 1.7% on average. Its competing phases and elements may have used any of our builds. Put on one zero, their energies agreed within 0.13 meV per atom in nine of ten, but about one magnetic run in fifty ended in another state."}}, "run_times": {"relaxation_and_ground_state": ["The learned potential PET-MAD, first guess at the structure, which DFT may not use (9 atoms): 12 s on 4 vCPUs (Intel Xeon).", "r²SCAN+rVV10 single point, 8 runs (9 atoms): from 10 s (60 k-points, light settings) to 21 s (64 k-points, spin-polarised, light settings) on 4 vCPUs (Intel Xeon), summing to 2.1 min.", "r²SCAN+rVV10 single point, 20 runs (spin-polarised): from 6 s (18 atoms, 40 k-points, light settings) to 69 s (18 atoms, 108 k-points) on 16 vCPUs, summing to 5.5 min.", "r²SCAN+rVV10 relaxation, 10 runs (spin-polarised): from 10 s (18 atoms, 24 k-points, 2 steps) to 2.4 min (18 atoms, 96 k-points, 19 steps) on 16 vCPUs (Intel Xeon), summing to 6.3 min.", "r²SCAN+rVV10 single point with band energies, 3 runs (18 atoms, 96 k-points, spin-polarised): from 31 s (bands at 83 k-points) to 85 s (bands at 108 k-points) on 16 vCPUs (Intel Xeon), summing to 2.5 min.", "Together these used 4.0 vCPU-hours."]}}